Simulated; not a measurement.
{"formula": "Rb2Ce2ZrSe6", "space_group": "C2/m", "property": "refractive index and optical absorption", "method": {"name": "r²SCAN+rVV10 by independent particles, moved to HSE06's gap, without excitons, local fields, phonons or spin–orbit coupling", "program": "dft", "known_error": "We have no test on magnets, and in our tests on 54 other crystals with direct gaps over 1.2 eV, it missed the refractive index measured below the gap by 3% on average."}, "notes": ["Spin–orbit coupling, which is left out, splits a partly filled f shell, and may change the gap and this spectrum markedly.", "The onsets share the error of HSE06's gap. We have no test on such magnets, and in our tests on 44 magnetic insulators of 3d metals HSE06 missed the measured gap by 0.7 eV on average.", "Coordinates of k are in the reciprocal axes of the conventional cell.", "The remaining notes are on the crystal's structure and ground state.", "r²SCAN leaves the 4f electron of trivalent Ce at the Fermi level, which can make an insulator a metal. A partly filled 4f shell has several states in r²SCAN, and a calculation can end in one that is up to 0.1 eV per atom above the lowest.", "Beside the open 4f shell of trivalent Ce, Eu or Yb, the gap in r²SCAN+rVV10 usually opens at the 4f levels, and was 4 to 8 times too narrow in our tests on five oxides.", "r²SCAN+rVV10 can choose the wrong magnetic order, or give one to a crystal that really has none."], "caution": "Some of these results are doubtful; see the notes after them.", "structure": {"cell": {"a": 7.323, "b": 12.522, "c": 8.382, "beta": 107.46}, "sites": [["Rb", "4g", 0, 0.1726, 0], ["Ce", "4h", 0, 0.3337, 0.5], ["Zr", "2c", 0, 0, 0.5], ["Se", "4i", 0.2384, 0, 0.3054], ["Se", "8j", 0.2223, 0.154, 0.6955]], "relaxed_in": "r²SCAN+rVV10", "starting_structure": "a calculated one from the Alexandria database"}, "values": {"refractive_index_at_long_wavelengths": 2.14, "electronic_permittivity": 4.56, "refractive_index_at_589_nm": 2.22, "refractive_index_at_589_nm_by_polarisation": {"perpendicular to the ab plane": 2.09, "along a": 2.28, "along b": 2.29}, "birefringence_at_long_wavelengths": 0.161, "birefringence_at_589_nm": 0.198, "abbe_number": null, "onset_of_direct_absorption_at_1_per_μm_eV": 2.83, "onset_above_band_gap_eV": 0.31, "onset_of_direct_absorption_at_10_per_μm_eV": 4.63, "direct_absorption_at_589_nm_per_μm": 0, "efficiency_of_an_ideal_solar_cell_0.5_μm_thick_by_direct_absorption_percent": 4.6}, "ground_state": {"method": "r²SCAN+rVV10", "program": "dft", "energy_above_hull_meV_per_atom": 24, "magnetic_order": "antiferromagnetic", "kind_of_order_is_decided_in_this_method": false}, "notes_on_the_results": {"notes": ["Every transition is moved up by 2.13 eV, which makes the least direct gap 2.74 eV, as in HSE06. The band gap in HSE06 is 2.52 eV, and without phonons nothing is absorbed between the two.", "The transition across r²SCAN+rVV10's least direct gap, at the zone-boundary point k = (0, 1, 0), is forbidden or nearly so: its Kane energy 2|p|²/m is under 0.01 eV. The first transition at that point whose mean Kane energy is 1 eV or more lies 1.87 eV higher.", "Some polarisation reaches 1 per μm at 2.79 eV, but from 3.50 to 3.89 eV none does, and only at 4.06 eV do they all. The first polarisation lies at 16° from a and the last perpendicular to the ab plane, 72° apart. In between, the strongest absorption falls back to 0.00 per μm, at 3.69 eV.", "Up to 10 eV, the mean ε₂, smoothed by 0.1 eV, has peaks of 0.34 at 3.0 eV, 9.2 at 5.0 eV, 5.2 at 5.8 eV and 6.4 at 8.0 eV.", "The mean index rises by 0.0767 from 656 to 486 nm, for an Abbe number of 16.0, which doesn't count, since the crystal absorbs at or near those wavelengths.", "Sunlight (AM1.5G) offers 6.0 mA/cm² above the band gap of 2.52 eV, of which a film 500 nm thick on a mirror, with no reflection at its front, absorbs 2.3 by direct transitions. With only the radiative loss of a perfect absorber with that gap, a film's efficiency would be 4.6%. That is as uncertain as the absorption near the edge.", "The shift exceeds the gap that it corrects, so the strength of the absorption near the edge is uncertain. Where that absorption is strong, the index is uncertain too, even at long wavelengths. In a magnet one shift for all transitions is crude, and those within an ion's own shell, which colour many such crystals, are missing. r²SCAN+rVV10 misplaces the f levels of Ce, so the transitions from or to them are unreliable.", "A weaker band lies below the main absorption, and the onset at 1 per μm may be either's.", "The remaining notes are on the crystal's structure and ground state.", "The magnetic order is undecided, since the lowest states are too close to rank with confidence.", "The gap depends on the order: in r²SCAN+rVV10 and on the same k-points, another state, with a net moment of 2.0 μB per formula unit, has a gap that is 0.09 eV narrower."]}, "run_times": {"this_property": ["HSE06 single point with band energies (11 atoms, 3×3×3 k-mesh, bands at 5 k-points, spin-polarised): 8.8 min on 16 vCPUs (Intel Xeon).", "r²SCAN+rVV10 single point with independent-particle optics, 2 runs (11 atoms, 100 k-points, spin-polarised): 3.6 min (1 k-point for the optics, 48 empty bands) and 14 min (93 empty bands, k·p interpolation between the k-points) on 16 vCPUs (Intel Xeon).", "Together these used 7.2 vCPU-hours."]}}